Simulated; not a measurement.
{"material": "amorphous SiO₂/largely crystalline HfO₂ with an oxide layer of 50% Mo and 50% Tm", "family": "dipole layers between amorphous silica and largely crystalline hafnia", "design": {"dopant": "Mo", "codopant": "Tm", "share": 50}, "added_cations_1e14_per_cm2": {"Mo": 3.63, "Tm": 3.63}, "method": "Learned potentials made this structure. NEP89 quenched the two films, and PET-MAD relaxed them, and then, with every mass set to 25 u, melted the middle of the stack at 5000 K, held it at 3200 K for 4.5 ps, cooled it to 1400 K in 9 ps and then to 100 K, and relaxed it. r²SCAN in our DFT code at 500 eV (PAW, Γ point, dipole correction) then relaxed it for up to 12 steps, towards 0.12 eV/Å. Atoms tagged 0 stayed where the potentials put them, and those tagged 2 moved as one body. The undoped stacks' and crystalline oxides' values were calculated beforehand in our DFT code, with the same PAW files. A threshold shift is the vacuum step of a blank, which is the same stack with a layer of HfO₂, less this stack's. The learned potential is poor for open 4f shells, so it melted Lu in place of Tm, and only the DFT relaxation tells the two apart. There Tm is trivalent, with its 4f electrons held in the core, so their levels are left out of the gap.", "check_against_measurements": "This method missed its check: for six elements, differences between mean shifts were 0.32 V off, where 0.25 was allowed and predicting no change gives 0.44. That supports a large change's direction, and not its size. The other quantities are unchecked. No measured shift was compared for Mo. No measured shift was compared for Tm.", "limits": "There is no silicon channel, gate metal or fixed charge, and the layer was put at the interface by hand. The potentials have no explicit long-range electrostatics. PET-MAD's energies favour large dipoles more than r²SCAN's do, so it probably exaggerates differences between layers. The slab's free faces can set its gap. The melt's height is fixed by an assumed volume for each oxide, which the added thickness mostly repeats.", "note": "This is one small glass. Its step scatters from glass to glass by 0.6 to 1.2 V, depending on the layer, so only the mean of many is a prediction. A state's shares are as our DFT code divides it among the atoms, and another division would give other shares.", "caution": "Some of these results are doubtful; see the notes after them.", "zero_of_the_shifts": "The blank only adds HfO₂ to HfO₂, which should shift nothing, yet its vacuum step lies 0.26 ± 0.05 V from that of the stack with no layer, for an unknown cause. So the zero of these shifts is unsure by about that much, and those from the blank were mostly more negative than the measured ones. This layer's mean shift is negative from the blank and positive from the stack with no layer, so the calculation doesn't show which way it moves a threshold.", "threshold_shift_of_all_cells_V": {"mean": -0.023, "standard_error": 0.073, "cells": 126, "mean_from_the_stack_with_no_layer": 0.239}, "r2SCAN": {"vacuum_step_hafnia_less_silica_eV": -2.51, "slab_gap_eV": 2.339, "highest_filled_state_shares": {"Si": 0.03, "O": 0.95, "Hf": 0.0, "Mo": 0.0, "Tm": 0.02}, "lowest_empty_state_shares": {"Si": 0.01, "O": 0.4, "Hf": 0.03, "Mo": 0.57, "Tm": 0.0}, "threshold_shift_V": 0.816, "largest_force_left_eV_per_angstrom": 1.1, "dopants": {"Mo": {"effective_coordination_number": 3.57, "oxygen_bond_angstrom": 1.768, "share_of_its_oxygens_on_Si": 0.07, "share_of_its_oxygens_on_Hf": 0.43}, "Tm": {"effective_coordination_number": 5.79, "oxygen_bond_angstrom": 2.233, "share_of_its_oxygens_on_Si": 0.45, "share_of_its_oxygens_on_Hf": 0.45}}, "Si_O_Si_bridges": 43, "oxygens_on_one_Si": 10, "O_O_bonds": 0}, "structure_from_the_learned_potentials": {"cell_angstrom": [10.5, 10.5, 30.0], "elements": "Si O O O O O Si O O O O O Si Si O Si O O O Si O O O Si O Si Si Si O O Si Si O Si Si Si O O O Si Si O Si O O Si O O O O O Si O Si O O O O Si O Si O Si O O O O O O O O O O O O O O O Hf Hf O O O O O Hf Hf Hf Hf O O O O O O O Hf O Hf Hf O Hf O Hf Hf O O O O O Hf O O O O O O Hf O O O Hf O O Hf Hf O Hf O O Hf O Hf Hf O Hf O O O O O O Hf Hf O O Mo Mo O O O O O O O O O O Tm O Mo O O Tm O O O Mo Tm Tm", "tags": "11011111001111111000010010000111011000100000100000101010101000101110011111122212122121211121221121222221222111211212211212111112221221221112221111111111111111111111111111", "positions_angstrom": [[0.072, 1.89, 11.708], [10.475, 7.278, 15.545], [5.498, 1.942, 7.73], [5.556, 8.028, 11.915], [9.394, 1.116, 12.427], [3.698, 7.822, 9.909], [2.557, 6.827, 9.357], [4.315, 4.088, 18.716], [8.62, 5.064, 6.631], [3.021, 6.167, 7.937], [4.098, 1.335, 12.35], [10.062, 5.632, 11.05], [5.031, 8.506, 10.454], [0.008, 5.017, 12.478], [4.164, 5.567, 12.586], [7.982, 6.549, 13.192], [8.117, 3.848, 10.827], [2.45, 4.68, 5.728], [6.457, 4.384, 7.959], [3.416, 8.642, 6.192], [3.221, 0.674, 7.37], [8.315, 5.922, 9.108], [1.993, 8.897, 6.987], [6.089, 3.212, 6.908], [6.986, 5.996, 14.34], [8.752, 9.887, 7.253], [2.376, 6.126, 6.422], [6.188, 8.374, 7.742], [5.011, 3.895, 5.905], [3.511, 1.715, 9.812], [2.804, 5.112, 11.918], [5.383, 0.654, 11.617], [9.232, 0.253, 5.953], [8.506, 5.353, 10.595], [5.534, 3.644, 17.68], [0.744, 7.982, 7.514], [3.233, 3.182, 7.723], [9.786, 8.64, 7.425], [1.151, 7.596, 9.046], [7.53, 5.58, 7.746], [8.826, 3.444, 6.532], [0.48, 1.343, 7.57], [0.002, 1.269, 6.011], [3.533, 9.895, 5.161], [2.397, 5.729, 10.482], [3.462, 3.5, 6.124], [7.404, 2.807, 6.06], [4.726, 8.61, 7.125], [8.807, 0.345, 8.572], [3.287, 2.171, 5.217], [7.837, 8.184, 13.319], [3.953, 1.818, 8.272], [1.507, 5.432, 12.888], [2.821, 0.724, 5.764], [2.855, 3.538, 11.582], [9.991, 2.781, 5.604], [6.29, 1.728, 10.931], [9.069, 2.975, 8.074], [6.364, 8.817, 13.083], [6.768, 6.92, 7.324], [9.789, 1.638, 8.631], [0.836, 6.633, 6.584], [2.994, 1.978, 11.343], [7.237, 9.408, 7.079], [4.75, 10.069, 10.607], [10.317, 1.966, 10.094], [10.451, 3.397, 12.412], [3.229, 7.18, 5.51], [1.272, 0.677, 5.25], [7.623, 6.254, 11.652], [8.151, 1.943, 16.542], [6.198, 8.371, 9.348], [9.291, 7.135, 19.274], [3.841, 1.924, 21.216], [3.528, 0.912, 15.967], [10.084, 5.347, 24.79], [2.027, 5.353, 24.829], [7.595, 3.605, 23.021], [0.175, 4.093, 17.582], [0.879, 0.098, 24.41], [0.967, 9.147, 20.58], [10.121, 3.597, 22.832], [2.028, 8.847, 24.829], [2.567, 8.343, 14.381], [4.828, 5.359, 24.771], [10.146, 0.201, 20.745], [3.459, 8.852, 23.294], [10.389, 3.293, 20.777], [8.021, 5.396, 19.425], [6.202, 8.986, 20.607], [4.83, 1.858, 24.772], [3.688, 8.82, 21.144], [10.121, 7.099, 22.833], [4.87, 7.104, 22.812], [8.904, 1.879, 21.2], [4.023, 6.228, 15.462], [8.712, 5.355, 23.317], [3.704, 10.399, 19.059], [8.711, 1.855, 23.317], [0.879, 7.1, 24.411], [7.597, 7.107, 23.021], [6.12, 0.107, 24.404], [4.828, 8.856, 24.768], [2.523, 8.609, 19.376], [0.88, 3.599, 24.412], [2.341, 0.099, 23.011], [4.869, 3.602, 22.816], [6.386, 5.244, 20.866], [6.168, 1.732, 20.329], [3.748, 5.215, 21.035], [6.121, 3.606, 24.404], [1.668, 6.787, 20.159], [8.951, 0.04, 19.148], [7.268, 5.357, 24.834], [1.286, 4.032, 19.505], [2.343, 3.602, 23.014], [10.084, 8.855, 24.789], [7.8, 8.808, 19.204], [1.224, 5.818, 17.651], [2.03, 1.848, 24.829], [6.788, 3.84, 18.728], [6.121, 7.107, 24.401], [9.275, 5.35, 21.102], [6.522, 10.152, 18.2], [5.281, 7.084, 20.617], [2.682, 5.383, 19.116], [0.934, 1.646, 20.654], [3.46, 1.852, 23.297], [7.271, 1.858, 24.839], [7.593, 0.108, 23.022], [5.124, 3.568, 20.716], [7.268, 8.858, 24.835], [3.459, 5.354, 23.297], [4.913, 0.184, 20.755], [2.34, 7.102, 23.01], [8.711, 8.858, 23.315], [6.953, 3.37, 13.905], [2.181, 3.414, 16.823], [1.045, 1.735, 14.783], [4.868, 0.105, 22.816], [10.088, 1.849, 24.785], [10.119, 0.095, 22.83], [10.411, 7.341, 20.853], [4.765, 0.118, 17.409], [5.889, 4.375, 16.326], [6.751, 6.989, 19.112], [10.186, 7.369, 17.181], [3.936, 7.949, 15.247], [1.037, 8.418, 17.921], [8.71, 8.378, 17.274], [8.921, 8.839, 21.169], [9.08, 5.508, 17.369], [9.265, 3.535, 19.068], [3.935, 7.12, 19.079], [5.476, 8.613, 14.464], [3.53, 3.269, 14.387], [9.355, 5.635, 13.549], [6.329, 10.4, 12.763], [7.638, 1.699, 18.726], [9.996, 3.553, 15.734], [2.557, 2.339, 15.472], [0.246, 1.737, 17.539], [5.456, 2.026, 17.558], [7.739, 2.407, 12.194], [9.814, 10.382, 15.61], [3.944, 8.813, 16.87], [1.587, 1.308, 11.766], [9.857, 1.509, 16.04], [8.011, 4.372, 15.418], [5.215, 4.701, 14.141]]}, "structure_after_r2SCAN": {"cell_angstrom": [10.5, 10.5, 30.0], "elements": "Si O O O O O Si O O O O O Si Si O Si O O O Si O O O Si O Si Si Si O O Si Si O Si Si Si O O O Si Si O Si O O Si O O O O O Si O Si O O O O Si O Si O Si O O O O O O O O O O O O O O O Hf Hf O O O O O Hf Hf Hf Hf O O O O O O O Hf O Hf Hf O Hf O Hf Hf O O O O O Hf O O O O O O Hf O O O Hf O O Hf Hf O Hf O O Hf O Hf Hf O Hf O O O O O O Hf Hf O O Mo Mo O O O O O O O O O O Tm O Mo O O Tm O O O Mo Tm Tm", "tags": "11011111001111111000010010000111011000100000100000101010101000101110011111122212122121211121221121222221222111211212211212111112221221221112221111111111111111111111111111", "positions_angstrom": [[0.31, 1.83, 11.731], [10.968, 6.48, 15.15], [5.498, 1.942, 7.73], [5.618, 7.865, 11.927], [9.744, 1.096, 12.683], [3.673, 7.728, 9.963], [2.532, 6.776, 9.358], [4.707, 3.212, 18.318], [8.62, 5.064, 6.631], [3.021, 6.167, 7.937], [4.4, 1.419, 12.324], [10.057, 5.626, 11.013], [5.002, 8.396, 10.513], [0.052, 4.968, 12.396], [4.2, 5.614, 12.625], [7.94, 6.26, 13.195], [8.168, 3.78, 10.524], [2.45, 4.68, 5.728], [6.457, 4.384, 7.959], [3.416, 8.642, 6.192], [3.221, 0.674, 7.37], [8.32, 5.991, 9.086], [1.993, 8.897, 6.987], [6.089, 3.212, 6.908], [6.968, 5.598, 14.289], [8.752, 9.887, 7.253], [2.376, 6.126, 6.422], [6.188, 8.374, 7.742], [5.011, 3.895, 5.905], [3.678, 1.708, 9.831], [2.864, 5.131, 11.918], [5.528, 0.432, 11.676], [9.232, 0.253, 5.953], [8.523, 5.306, 10.513], [5.872, 2.801, 17.224], [0.744, 7.982, 7.514], [3.233, 3.182, 7.723], [9.786, 8.64, 7.425], [1.143, 7.574, 9.05], [7.53, 5.58, 7.746], [8.826, 3.444, 6.532], [0.48, 1.343, 7.57], [0.002, 1.269, 6.011], [3.533, 9.895, 5.161], [2.401, 5.629, 10.453], [3.462, 3.5, 6.124], [7.404, 2.807, 6.06], [4.726, 8.61, 7.125], [8.807, 0.345, 8.572], [3.287, 2.171, 5.217], [7.85, 7.892, 13.369], [3.953, 1.818, 8.272], [1.532, 5.376, 12.842], [2.821, 0.724, 5.764], [3.089, 3.542, 11.655], [9.991, 2.781, 5.604], [6.561, 1.18, 10.757], [9.069, 2.975, 8.074], [6.397, 8.579, 13.148], [6.768, 6.92, 7.324], [9.789, 1.638, 8.631], [0.836, 6.633, 6.584], [3.231, 1.998, 11.349], [7.237, 9.408, 7.079], [4.605, 9.896, 10.855], [10.22, 1.763, 10.202], [10.568, 3.359, 12.209], [3.229, 7.18, 5.51], [1.272, 0.677, 5.25], [7.58, 6.017, 11.647], [8.196, 1.455, 15.625], [6.123, 8.39, 9.358], [9.719, 6.308, 18.859], [4.349, 1.09, 20.787], [3.959, 0.183, 15.468], [10.608, 4.51, 24.349], [2.551, 4.516, 24.388], [8.119, 2.768, 22.58], [0.438, 3.209, 17.057], [1.403, -0.739, 23.969], [1.446, 8.351, 20.084], [10.645, 2.76, 22.392], [2.552, 8.01, 24.389], [2.646, 7.835, 14.16], [5.352, 4.522, 24.33], [10.597, -0.628, 20.279], [3.983, 8.015, 22.854], [10.798, 2.466, 20.328], [8.443, 4.572, 18.987], [6.68, 8.198, 20.09], [5.354, 1.021, 24.332], [4.186, 7.972, 20.675], [10.645, 6.262, 22.392], [5.394, 6.267, 22.372], [9.386, 1.021, 20.818], [4.079, 5.635, 15.289], [9.236, 4.518, 22.876], [4.323, 9.612, 18.595], [9.235, 1.018, 22.876], [1.403, 6.263, 23.971], [8.121, 6.27, 22.581], [6.644, -0.73, 23.964], [5.353, 8.019, 24.328], [3.046, 7.837, 18.873], [1.404, 2.762, 23.971], [2.865, -0.738, 22.571], [5.393, 2.765, 22.376], [6.839, 4.365, 20.373], [6.666, 0.945, 19.753], [4.227, 4.409, 20.61], [6.645, 2.769, 23.964], [2.165, 6.017, 19.686], [9.336, -0.764, 18.722], [7.793, 4.52, 24.393], [1.681, 3.297, 19.181], [2.867, 2.765, 22.574], [10.608, 8.018, 24.348], [8.249, 7.991, 18.695], [1.566, 4.918, 17.204], [2.555, 1.011, 24.388], [7.256, 3.052, 18.064], [6.645, 6.27, 23.961], [9.714, 4.52, 20.68], [7.03, 9.3, 17.544], [5.706, 6.258, 20.14], [3.049, 4.559, 18.654], [1.351, 0.829, 20.068], [3.984, 1.014, 22.857], [7.796, 1.021, 24.398], [8.117, -0.729, 22.582], [5.554, 2.729, 20.272], [7.793, 8.021, 24.394], [3.983, 4.517, 22.856], [5.457, -0.614, 20.271], [2.864, 6.265, 22.569], [9.235, 8.02, 22.875], [7.106, 3.098, 13.407], [2.348, 2.292, 16.719], [1.4, 0.958, 14.432], [5.392, -0.732, 22.375], [10.613, 1.012, 24.345], [10.643, -0.742, 22.389], [10.897, 6.54, 20.392], [5.25, -0.756, 16.825], [6.005, 3.611, 15.873], [7.183, 6.165, 18.679], [10.608, 6.511, 16.777], [4.001, 7.341, 15.004], [1.395, 7.549, 17.544], [9.13, 7.535, 16.802], [9.418, 8.013, 20.744], [9.398, 4.727, 16.96], [9.648, 2.697, 18.638], [4.396, 6.276, 18.604], [5.584, 8.369, 14.591], [3.577, 2.875, 14.367], [9.346, 5.378, 13.487], [6.365, 10.178, 12.902], [8.12, 0.888, 17.997], [10.252, 3.012, 15.186], [2.85, 1.56, 15.208], [0.005, 0.99, 16.78], [5.854, 1.174, 17.088], [7.988, 2.205, 11.763], [9.669, 9.752, 14.79], [3.854, 8.101, 16.684], [1.813, 1.304, 11.694], [9.848, 0.89, 15.089], [8.196, 3.847, 15.087], [5.292, 4.206, 13.85]]}, "notes_on_the_results": {"known_limit": "Where our DFT code holds a lanthanide's 4f shell in the core, it uses pslibrary's PAW files with an added f projector. That projector was set by agreement with VASP, so a repeat in VASP isn't wholly independent. "}, "run_times": ["melt and quench of 2 cells with the learned potential PET-MAD, 64 runs (170 atoms): 2,460 to 6,256 s each on 4 vCPUs (AMD EPYC, Intel Xeon).", "r²SCAN relaxation in our DFT code, 127 runs (170 atoms): 142 to 1,276 s each on 16 vCPUs (AMD EPYC, Intel Xeon).", "HSE06 single point in our DFT code, 4 runs (170 atoms): 620 to 1,234 s each on 16 vCPUs (AMD EPYC, Intel Xeon)."]}